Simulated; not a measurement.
{"formula": "ScFeGe", "space_group": "P4/nmm", "property": "plasma frequency and Fermi velocity", "method": {"name": "r²SCAN", "program": "The DFT code and BoltzTraP2 26.3.1", "known_error": "In our tests on 28 metals, its plasma frequencies missed the measured ones by 13% in the median and were mostly too high, most of all in the magnets Fe and FeSn, at 1.7 and 2.6 times the measured."}, "notes": ["BoltzTraP2 interpolated the bands from 392 irreducible k-points. The sums over the Fermi surface are at 300 K, without spin–orbit coupling. The plasma frequency is Drude's, unscreened. All electrons are taken to have one mean free path λ, which isn't calculated. Correlations that make electrons heavier are left out.", "These are the figures of the magnetic order that is given, and can change much with that order.", "The remaining notes are on the crystal's structure and ground state.", "r²SCAN puts the magnetic metals Cr, Fe and Co too low in energy beside many of their compounds, so one that has been made can seem unstable, most of all where that element is among its competing phases.", "r²SCAN can give a metal moments that are too large, or that the real one lacks, and can choose the wrong order."], "caution": "The crystal's structure or ground state is in some doubt; see the notes after the results.", "values": {"plasma_frequency_eV": 2.23, "rms_fermi_velocity_1e5_m_per_s": 2.41, "resistivity_times_mean_free_path_1e-16_ohm_m2": 26.1, "lowest_plasma_frequency_eV": 0.88, "highest_plasma_frequency_eV": 2.66, "resistivity_times_mean_free_path_along_best_axis_1e-16_ohm_m2": 18.3, "resistivity_times_mean_free_path_along_worst_axis_1e-16_ohm_m2": 188}, "structure": {"origin_choice": 2, "cell": {"a": 3.808, "c": 6.876}, "sites": [["Sc", "2c", 0.25, 0.25, 0.3349], ["Fe", "2a", 0.75, 0.25, 0], ["Ge", "2c", 0.25, 0.25, 0.7507]], "relaxed_in": "r²SCAN", "starting_structure": "a calculated one from the Alexandria database"}, "ground_state": {"method": "r²SCAN", "program": "dft", "energy_above_hull_meV_per_atom": 4, "magnetic_order": "antiferromagnetic", "kind_of_order_is_decided_in_this_method": false}, "notes_on_the_results": {"notes": ["The plasma frequency is 2.66 eV in the ab plane and 0.88 along c, with a root mean square of 2.23. On their own k-mesh, these sums have 0.55 states per eV and atom at the Fermi level.", "The resistivity times λ is 18.3 × 10⁻¹⁶ Ω m² in the ab plane and 188 along c, with a harmonic mean of 26.1.", "The remaining notes are on the crystal's structure and ground state.", "The magnetic order is undecided, since the lowest states are too close to rank with confidence."]}, "run_times": {"this_property": ["r²SCAN single point with band energies, 8 runs (24 atoms, 242 k-points, spin-polarised): from 42 s (bands at 36 k-points) to 4.8 min (bands at 320 k-points) on 16 vCPUs, summing to 20 min.", "BoltzTraP2, band interpolation and Boltzmann transport, 4 runs (24 atoms, 32 bands): from 3 s (36 irreducible k-points) to 4 s (392 irreducible k-points) on 4 vCPUs, summing to 14 s.", "Together these used 5.2 vCPU-hours."]}}